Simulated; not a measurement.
{"formula": "Ca2EuBi2", "space_group": "P-3m1", "property": "refractive index and optical absorption", "method": {"name": "r²SCAN+rVV10 by independent particles, moved to HSE06's gap, without excitons, local fields, phonons or spin–orbit coupling", "program": "dft", "known_error": "In our test on PbTe, whose gap spin–orbit coupling nearly closes, this method falsely made it a solar cell of 28% efficiency."}, "notes": ["Spin–orbit coupling, which is left out, may change the gap and this spectrum.", "The onsets share the error of HSE06's gap. In our tests on three rock-salt chalcogenides of divalent europium, HSE06's gap was 1 to 1.5 eV narrower than the measured one, and we have no test on its other compounds.", "The remaining notes are on the crystal's structure and ground state.", "r²SCAN can make the volume of a compound of divalent Eu 5% too small.", "r²SCAN puts europium's filled 4f states too high, so the real gap may be much wider than r²SCAN's.", "The ground state's two gaps alone don't show whether spin–orbit coupling has inverted the bands.", "With spin–orbit coupling a gap in r²SCAN+rVV10 is usually too narrow, unless the bands are inverted, so it needn't be nearer the real one than the gap without.", "r²SCAN+rVV10 can choose the wrong magnetic order, or give one to a crystal that really has none."], "caution": "Some of these results are doubtful; see the notes after them.", "values": {"refractive_index_at_long_wavelengths": 2.9, "electronic_permittivity": 8.39, "refractive_index_at_589_nm": 2.91, "refractive_index_at_589_nm_by_polarisation": {"across c": 2.79, "along c": 3.12}, "birefringence_at_long_wavelengths": 0.009, "birefringence_at_589_nm": 0.33, "abbe_number": null, "onset_of_direct_absorption_at_1_per_μm_eV": 1.3, "onset_above_band_gap_eV": 0.03, "onset_of_direct_absorption_at_10_per_μm_eV": 2.91, "direct_absorption_at_589_nm_per_μm": 7.4, "efficiency_of_an_ideal_solar_cell_0.5_μm_thick_by_direct_absorption_percent": 32.0}, "structure": {"cell": {"a": 5.181, "c": 7.857}, "sites": [["Ca", "2d", "1/3", "2/3", 0.3506], ["Eu", "1a", 0, 0, 0], ["Bi", "2d", "1/3", "2/3", 0.7716]], "relaxed_in": "r²SCAN+rVV10", "starting_structure": "a guess, made by putting other elements into another crystal's structure, and relaxing or resizing it with learned potentials"}, "ground_state": {"method": "r²SCAN+rVV10", "program": "dft", "energy_above_hull_meV_per_atom": 32, "magnetic_order": "antiferromagnetic", "kind_of_order_is_decided_in_this_method": false}, "notes_on_the_results": {"notes": ["Spin–orbit coupling takes much of r²SCAN+rVV10's gap, so this spectrum, which lacks it, may be far from the real one.", "Every transition is moved up by 0.87 eV, which makes the least direct gap 1.30 eV, as in HSE06. The band gap in HSE06 is 1.28 eV, and without phonons nothing is absorbed between the two.", "The transition across r²SCAN+rVV10's least direct gap is weak: its Kane energy 2|p|²/m is 0.11 eV, as a mean over polarisations (0.17 across c and 0.00 along c). The first transition at that point whose mean Kane energy is 1 eV or more lies 1.67 eV higher.", "Some polarisation reaches 1 per μm at 1.30 eV, and at 1.41 eV all of them do, a spread of 0.10 eV. By axis, it is first reached at 1.30 eV across c and 1.41 eV along c.", "Up to 8 eV, the mean ε₂, smoothed by 0.1 eV, has peaks of 2.5 at 1.9 eV and 15 at 3.6 eV.", "Light of 589 nm lies above the direct gap, so the index there is the real part of a complex one, which we haven't tested and which can change fast with the wavelength. The mean index rises by 0.2562 from 656 to 486 nm, for an Abbe number of 7.4, which doesn't count, since the crystal absorbs at or near those wavelengths.", "Sunlight (AM1.5G) offers 36.5 mA/cm² above the band gap of 1.28 eV, of which a film 500 nm thick on a mirror, with no reflection at its front, absorbs 35.5. With only the radiative loss of a perfect absorber with that gap, a film's efficiency would be 32.0%. That is as uncertain as the absorption near the edge.", "The shift exceeds the gap that it corrects, so the strength of the absorption near the edge is uncertain. Where that absorption is strong, the index is uncertain too, even at long wavelengths. In a magnet one shift for all transitions is crude, and those within an ion's own shell, which colour many such crystals, are missing. With Bi, spin–orbit coupling could lower the edge by anything from almost nothing to about 1.2 eV, and no value from this spectrum is corrected for that. If p, d or f levels of Bi form a band edge, spin–orbit coupling mixes them, which can brighten a weak or forbidden transition, though not one that parity forbids, and can shrink the spread between polarisations. r²SCAN+rVV10 misplaces the f levels of Eu, so the transitions from or to them are unreliable.", "The remaining notes are on the crystal's structure and ground state.", "The magnetic order is undecided, since the lowest states are too close to rank with confidence.", "The gap depends on the order: in r²SCAN+rVV10 and on the same k-points, another state, with a net moment of 7.0 μB per formula unit, has a gap that is 0.15 eV narrower."]}, "run_times": {"this_property": ["HSE06 single point with band energies (10 atoms, 36 k-points, bands at 4 k-points, spin-polarised): 3.1 min on 16 vCPUs (Intel Xeon).", "r²SCAN+rVV10 single point with independent-particle optics (10 atoms, 144 k-points, 174 bands, k·p interpolation between the k-points, spin-polarised): 46 s on 16 vCPUs (AMD EPYC).", "r²SCAN+rVV10 single point with independent-particle optics (10 atoms, 144 k-points, 1 k-point for the optics, 59 empty bands, spin-polarised): 46 s on 16 vCPUs (Intel Xeon).", "Together these used 74 vCPU-minutes."]}}